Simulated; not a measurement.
{"formula": "ZrFeGe3", "space_group": "Pbcm", "property": "electric field gradients and quadrupole couplings", "method": {"name": "r²SCAN", "program": "dft", "known_error": "In our tests on 74 crystals, none a known magnet or with a U, 83 quadrupole couplings lay typically 10% from the measured ones, but small ones can be far off, and in four salts with nearly degenerate d orbitals Fe's Mössbauer splittings were mostly 1.6 to 3 times too large."}, "notes": ["The gradients are for atoms at rest. Vzz is the tensor's principal value of largest size. A coupling is the size of eQVzz/h, for the isotope's tabulated quadrupole moment Q (Stone, IAEA, INDC(NDS)-0833, 2021). A site's number counts its element's sites in the structure's order.", "The remaining notes are on the crystal's structure and ground state.", "r²SCAN puts the magnetic metals Cr, Fe and Co too low in energy beside many of their compounds, so one that has been made can seem unstable, most of all where that element is among its competing phases.", "r²SCAN can give a metal moments that are too large, or that the real one lacks, and can choose the wrong order."], "caution": "Some of these results are doubtful; see the notes after them.", "structure": {"cell": {"a": 11.652, "b": 5.369, "c": 5.327}, "sites": [["Zr", "4d", 0.1879, -0.0009, 0.25], ["Fe", "4c", 0.4044, 0.25, 0], ["Ge", "4c", 0.0008, 0.25, 0], ["Ge", "4d", 0.268, 0.5076, 0.25], ["Ge", "4d", 0.4266, 0.8666, 0.25]], "relaxed_in": "r²SCAN", "starting_structure": "a calculated one from the Alexandria database"}, "values": {"sites": {"Zr": {"Vzz_1e21_V_per_m2": 2.3, "asymmetry": 0.98, "isotope": "91Zr", "quadrupole_coupling_size_MHz": 9.78, "highest_NQR_line_MHz": 2.6}, "Fe": {"Vzz_1e21_V_per_m2": 3.34, "asymmetry": 0.88}, "Ge1": {"Vzz_1e21_V_per_m2": -14.4, "asymmetry": 0.05, "Vzz_axis": "along a", "isotope": "73Ge", "quadrupole_coupling_size_MHz": 68.2, "highest_NQR_line_MHz": 11.4}, "Ge2": {"Vzz_1e21_V_per_m2": 9.65, "asymmetry": 0.08, "Vzz_axis": "at 71° to its shortest bond (to Fe)", "isotope": "73Ge", "quadrupole_coupling_size_MHz": 45.7, "highest_NQR_line_MHz": 7.62}, "Ge3": {"Vzz_1e21_V_per_m2": -11.7, "asymmetry": 0.34, "Vzz_axis": "at 34° to its shortest bond (to Fe)", "isotope": "73Ge", "quadrupole_coupling_size_MHz": 55.6, "highest_NQR_line_MHz": 9.18}}}, "ground_state": {"method": "r²SCAN", "program": "dft", "energy_above_hull_meV_per_atom": 69, "magnetic_order": "antiferromagnetic"}, "notes_on_the_results": {"notes": ["By Löwdin's projections, Ge1's p orbital along the axis of Vzz holds 1.13 electrons, and the two across it 0.83 each on average; Ge2's p orbital along the axis of Vzz holds 0.89 electrons, and the two across it 1.07 each on average; Ge3's p orbital along the axis of Vzz holds 1.09 electrons, and the two across it 0.86 each on average. These counts move charge from anions to cations, so they compare only between sites with like neighbours, and to about 0.03 electron. In our tests such counts followed large changes of a gradient, but not always those of about 10%.", "At Zr and Fe, a coarser mesh of k-points may change the gradient by up to a quarter, or by 0.04 × 10²¹ V/m² where it is small.", "The gradients are those of the magnetic state, whose order, uneven filling of the orbitals or slight distortion can give a site a gradient or an asymmetry that the structure's symmetry forbids. Where it makes a site's atoms differ, the largest is given. Vzz runs from −11.7 to −10.1 at Ge3 and from −1.91 to +2.30 at Zr. An NQR line leaves out the hyperfine field of that order, which would split it.", "Where the asymmetry is near 1, Vzz's sign and axis say little.", "The remaining notes are on the crystal's structure and ground state.", "In its magnetic order, a distortion strains the crystal by up to 0.5% and shifts atoms by up to 0.06 Å, which is averaged out in the structure that is given."]}, "run_times": {"this_property": ["r²SCAN single point with electric field gradients, 2 runs (40 atoms, spin-polarised): 4.7 min (84 k-points) and 14 min (168 k-points) on 16 vCPUs (Intel Xeon).", "r²SCAN single point (40 atoms, 160 k-points, spin-polarised): 12 min on 16 vCPUs (Intel Xeon).", "Together these used 8.3 vCPU-hours."]}}